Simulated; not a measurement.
{"formula": "Ga2Al2As2O9", "space_group": "Pbam", "property": "point defect", "of": {"defect": "As on Ga's site"}, "method": {"name": "r²SCAN supercell at one k-point, searched from several starting structures in PBEsol, corrected for its size, and set against HSE06's band edges", "program": "VASP 6.6.1, with our DFT code for the band edges and the permittivity, and pydefect 0.10.1 for the correction"}, "notes": ["Charges from +2 to −4 were calculated, in a supercell of 60 atoms whose images lie 9.6 Å apart. There, at one mean-value k-point, away from Γ, VASP relaxed 30 defect structures with PBEsol, and then, with r²SCAN, the best at each charge that the defect held. A relaxation stops, often at its first step in the second functional, once it is predicted to gain under 4 meV more in the first or 8 meV in the second, and that gain is counted. One that runs out of steps may have up to 50 meV left. The size correction (after Kumagai and Oba) uses a static permittivity of 10.0 to 11.3 by axis.", "The remaining notes are on the crystal's structure and ground state.", "The gap in r²SCAN is typically 20 to 30% too narrow, by our tests."], "caution": "Some of these results are doubtful; see the notes after them.", "values": {"host_band_gap_eV": 5.0, "stable_charges": [2, 0, -1, -4], "further_charges_may_be_stable": true, "transition_levels": [{"charges": "+2/0", "above_valence_band_eV": 1.95, "below_conduction_band_eV": 3.05}, {"charges": "0/-1", "above_valence_band_eV": 4.09, "below_conduction_band_eV": 0.91}, {"charges": "-1/-4", "above_valence_band_eV": 4.33, "below_conduction_band_eV": 0.67}], "formation_energy_with_fermi_level_at_valence_band_top_eV": {"+2": -2.73, "+1": -0.52, "0": 1.16, "-1": 5.25, "-2": 9.58, "-3": 13.94, "-4": 18.24}, "formation_energy_with_fermi_level_in_mid_gap_eV": 1.16, "growth_for_these_energies": {"favours_the_defect": "most", "chemical_potentials_from_elements_at_0_K_eV": {"As": -0.8, "Ga": -2.89}, "in_equilibrium_with": ["solid AlAsO₃ from Alexandria", "solid As₂O₃ from the Materials Project"]}, "opposite_growth": {"chemical_potentials_from_elements_at_0_K_eV": {"As": 0.0, "Ga": -1.98}, "in_equilibrium_with": ["solid Ga₂O₃ from the Materials Project", "solid Al₂O₃ from the Materials Project"], "adds_to_formation_energy_eV": 0.1}, "unpaired_electrons": {"+2": 0, "0": 0, "-1": 1, "-4": 0}, "capture_of_a_carrier": {"charge_before": 2, "captures": "electron", "zero_phonon_line_eV": 2.78, "relaxation_energy_eV": 1.52, "mean_phonon_energy_meV": 53, "huang_rhys_factor": 28.9, "classical_barrier_to_nonradiative_capture_eV": 0.26, "emission_peak_if_radiative_eV": 1.26, "emission_width_at_300_K_eV": 0.76}}, "structure": {"cell": {"a": 7.787, "b": 7.935, "c": 5.645}, "sites": [["Ga", "4g", 0.1559, 0.3376, 0], ["Al", "4e", 0, 0, 0.245], ["As", "4h", 0.1892, 0.6851, 0.5], ["O", "2c", 0, 0.5, 0], ["O", "4g", 0.1177, 0.8988, 0], ["O", "4h", 0.1354, 0.9082, 0.5], ["O", "8i", 0.1501, 0.1942, 0.2664]], "relaxed_in": "r²SCAN", "starting_structure": "a guess, made by putting other elements into another crystal's structure, and relaxing or resizing it with learned potentials"}, "ground_state": {"method": "r²SCAN", "program": "our DFT code", "energy_above_hull_meV_per_atom": 0, "magnetic_order": "none"}, "notes_on_the_results": {"notes": ["Aligned by the mean electrostatic potential, HSE06's valence-band top lies 0.58 eV below r²SCAN's, and its conduction-band bottom 0.35 eV above r²SCAN's, whose gap is 4.07 eV with the supercell's settings. Unless it is said below, a deep level stays put while those edges move, so its depth changes by that edge's shift.", "The level (+2/0) takes more than one electron at once (negative U), and there the charge +1 lies 0.27 eV higher. The level (−1/−4) takes more than one electron at once, but there the charge −2 lies 0.00 eV higher and −3 lies 0.03 eV higher, so near that a negative U isn't shown.", "At a charge of +2, it has 4 O at 1.67 to 1.73 Å, where Ga had 4 O at 1.77 to 1.89 Å. At a charge of 0, it has 3 O at 1.81 to 1.93 Å, where Ga had 4 O at 1.77 to 1.89 Å (of which 1 O is now 2.32 Å away), and lies 0.3 Å off the site, and one O atom has moved 0.9 Å off its site. At a charge of −1, with one unpaired electron and 61% of the atoms' spin on one As, it has 2 O at 1.83 to 1.88 Å, where Ga had 4 O at 1.77 to 1.89 Å (of which 2 O are now 2.31 to 2.66 Å away), and lies 0.7 Å off the site, and one O atom has moved 0.9 Å off its site. At a charge of −4, it has 1 O at 1.94 Å and 1 Ga at 2.31 Å, where Ga had 4 O at 1.77 to 1.89 Å (of which 3 O are now 2.92 to 3.20 Å away), and lies 1.5 Å off the site, and one O atom has moved 1.6 Å off its site.", "At a charge of +2 the defect can capture an electron from the conduction-band bottom, which frees 2.78 eV. The atoms then move, by 4.1 amu^½ Å in mass-weighted distance, and give 1.52 eV to phonons, so the emission peaks at 1.26 eV. Of that relaxation, 0.35 eV is the correction for the cell's size, mostly for the ions' polarisation beyond it. The motion and its forces are only those within the cell. By the forces that set off that motion, the phonons' mean energy is 53 meV, and so the Huang–Rhys factor is 29. That makes the band 0.67 eV wide at half its height in the cold, and 0.76 eV at 300 K. The two states' parabolas cross 0.26 eV up, which is the classical barrier to capture without light. Any error in HSE06's gap passes into these energies. This capture is at the level (+2/+1), 2.22 eV above the valence-band top and 2.78 eV below the conduction-band bottom. That isn't among the levels above, since the state at a charge of +1 misses being stable by 0.27 eV where it comes nearest. In that state, with one unpaired electron and 77% of the atoms' spin on two O and one As, it has 4 O at 1.78 to 1.99 Å, where Ga had 4 O at 1.77 to 1.89 Å. Stiff modes rule the phonons' mean energy, so the Huang–Rhys factor is a lower bound. The electron is taken from its band's edge, though by this method it first traps itself in this crystal, by 0.58 eV, which would lower the zero-phonon line by as much. In our tests in GaN, this method's emission peaks were 0.15 to 0.9 eV too low.", "O₂ is taken as no richer than at 1000 K and 1 bar, and all else is at 0 K. With the Fermi level less than 1.37 eV above the valence-band top, or less than 0.44 eV below the conduction-band bottom, its energy is below zero, so it would form until it had pushed the Fermi level back.", "The size correction reaches 2.2 eV, so the energy at a charge of −4 is less sure. By this method, the last electron at a charge of −4 is bound hardly more deeply, if at all, than one that traps itself in the perfect crystal, which gains 0.58 eV with its self-interaction avoided. So it may belong or pass to the host, and that charge may not be stable. Only the nearest neighbours are listed, so longer bonds may be left out. HSE06 often makes so wide a gap too narrow, by a few tenths of an eV or, in the widest, by over 2 eV, so levels may lie further from one edge or both than is given, and one just inside the true gap may be missed. The edges' error also passes into the formation energies of charged states, and of those with a shallow or localised carrier."], "on_the_method": {"known_error": "This sort of defect wasn't checked systematically, but donors' levels deeper than 0.1 eV were 0.4 eV from measured ones on average, and anion vacancies' 0.6 eV; formation energies were 0.5 eV off for Schottky and Frenkel pairs, nearly all in halides, and a like calculation of neutral oxygen vacancies was 0.8 eV off."}}, "run_times": {"this_property": ["Our DFT code, r²SCAN single point (30 atoms, 24 k-points): 20 s on 4 vCPUs (Intel Xeon).", "Our DFT code, HSE06 single point with band energies (30 atoms, 16 k-points, bands at 2 k-points): 2.4 min on 16 vCPUs (Intel Xeon).", "Our DFT code, r²SCAN single point with band energies (30 atoms, 54 k-points, bands at 4 k-points): 34 s on 4 vCPUs (Intel Xeon).", "Our DFT code, r²SCAN DFPT Γ-point phonons, permittivity and Born charges with their ground state (30 atoms, 24 k-points, further k-points of its own for the field's response): 80 s on 16 vCPUs (Intel Xeon).", "pydefect, finite-size charge corrections, 33 runs: 2 to 3 s each on 4 vCPUs, summing to 76 s.", "Its runs, timed or not, include those on the perfect crystal, and any on an element, but not those behind its hull of competing phases."]}}